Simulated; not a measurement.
{"formula": "Ni7AlSn2As2", "space_group": "I4/mmm", "property": "Bader charges", "method": {"name": "r²SCAN, with Bader's analysis of the density", "program": "our DFT code", "known_error": "In our tests on over 100 crystals, our DFT code's and VASP's mean charges of an element differed by 0.01 e in the median, and by about 0.3 e at most, in perchlorates, where our DFT code's match a calculation with all the electrons."}, "notes": ["Sites are numbered by element in the order of the structure's list, and are given only where an element's atoms differ by 0.05 e or more.", "A Bader charge is not an oxidation state: in a salt it's usually smaller, and in an alloy it also counts how the atoms share the space.", "Our own script averages the atoms' charges, and gives any maximum of the density on a bond between two like atoms of a non-metal or metalloid to those atoms.", "Electrons between the atoms, as in an electride, count as an atom's unless the density has a maximum there.", "The values leave out spin–orbit coupling."], "values": {"mean_charges_e": {"Ni": -0.37, "Al": 2.04, "Sn": 0.41, "As": -0.12}, "charges_of_unlike_sites_e": {"Ni1": -0.68, "Ni2": -0.33, "Ni3": -0.32}, "mean_basin_volumes_Å3": {"Ni": 13.3, "Al": 5.1, "Sn": 20.9, "As": 20.4}}, "structure": {"cell": {"a": 3.539, "c": 28.867}, "sites": [["Ni", "2a", 0, 0, 0], ["Ni", "4e", 0, 0, 0.1923], ["Ni", "8g", 0, 0.5, 0.0615], ["Al", "2b", 0, 0, 0.5], ["Sn", "4e", 0, 0, 0.2873], ["As", "4e", 0, 0, 0.1124]], "relaxed_in": "r²SCAN", "starting_structure": "a calculated one from the Alexandria database"}, "ground_state": {"method": "r²SCAN", "program": "our DFT code", "energy_above_hull_meV_per_atom": 76, "magnetic_order": "none"}, "run_times": {"this_property": ["Our DFT code, r²SCAN single point with Bader charges (12 atoms, 484 k-points): 66 s on 4 vCPUs (Intel Xeon)."]}}